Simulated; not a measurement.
{"formula": "Sn2VBr6", "space_group": "P2_1/c", "property": "Bader charges", "method": {"name": "r²SCAN+U+rVV10 (U = 1 eV on V), with Bader's analysis of the density", "program": "our DFT code", "known_error": "In our tests on over 100 crystals, our DFT code's and VASP's mean charges of an element differed by 0.01 e in the median, and by about 0.3 e at most, in perchlorates, where our DFT code's match a calculation with all the electrons."}, "notes": ["A Bader charge is not an oxidation state: in a salt it's usually smaller, and in an alloy it also counts how the atoms share the space.", "Our own script averages the atoms' charges, and gives any maximum of the density on a bond between two like atoms of a non-metal or metalloid to those atoms.", "The values leave out spin–orbit coupling.", "The remaining notes are on the crystal's structure and ground state.", "In our tests on five chlorides and bromides, the gap in r²SCAN with a U was up to 1.5 eV too narrow.", "r²SCAN+U+rVV10 can choose the wrong magnetic order, or give one to a crystal that really has none."], "caution": "The crystal's structure or ground state is in some doubt; see the notes after the results.", "structure": {"cell": {"a": 6.884, "b": 7.871, "c": 11.989, "beta": 123.94}, "sites": [["Sn", "4e", 0.3313, 0.147, 0.798], ["V", "2a", 0, 0, 0], ["Br", "4e", 0.1507, 0.0247, 0.255], ["Br", "4e", 0.2293, 0.7075, 0.0583], ["Br", "4e", 0.3642, 0.1758, 0.0434]], "relaxed_in": "r²SCAN+U+rVV10 (U = 1 eV on V)", "starting_structure": "a calculated one from the Alexandria database"}, "values": {"mean_charges_e": {"Sn": 1.19, "V": 1.34, "Br": -0.62}, "mean_basin_volumes_Å3": {"Sn": 24.8, "V": 12.1, "Br": 34.6}}, "ground_state": {"method": "r²SCAN+U+rVV10", "program": "our DFT code", "energy_above_hull_meV_per_atom": 9, "magnetic_order": "ferromagnetic", "kind_of_order_is_decided_in_this_method": false}, "notes_on_the_results": {"notes": ["The remaining notes are on the crystal's structure and ground state.", "The magnetic order is undecided, since the lowest states are too close to rank with confidence.", "The gap depends on the order: in r²SCAN+U+rVV10 and on the same k-points, another state, with opposed spins and no net moment, has a gap that is 0.05 eV wider."]}, "run_times": {"this_property": ["Our DFT code, r²SCAN+U+rVV10 single point with Bader charges (18 atoms, 72 k-points, spin-polarised): 61 s on 16 vCPUs (Intel Xeon)."]}}